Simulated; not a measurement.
{"formula": "Sc2Mg3Ag2", "space_group": "C2/m", "property": "optical response and colour of a metal", "method": {"name": "r²SCAN", "program": "dft", "known_error": "In our tests on 21 metals, its reflectance near 633 nm missed the measured one by 4 percentage points in the median, but by 19 to 28 in copper, TiN and AuAl₂, and in an earlier test by 38 in VN."}, "notes": ["The spectrum is that of independent particles, without local fields or spin–orbit coupling. The free electrons' damping isn't calculated, but taken as 0.1 eV. The transitions between bands are smeared by 0.1 eV, and their lifetimes, which would smooth peaks and dips, are left out.", "A reflectance is a flat surface's at normal incidence, and the colour is that of its mirror reflection in daylight. They and ε are means over polarisations. The film is free-standing and has that mean ε, and the sunlight is AM1.5G. The sphere is far smaller than the wavelength, and a value for a range is a mean over photon energy. The dip is the lowest clear local minimum from 390 to 750 nm, and its place is only rough.", "r²SCAN puts the filled d bands of Ag too high, so any transitions from them begin too low, in a true metal by some tenths of an eV.", "The lowest plasmon is taken as the first energy at which ε₁ rises through zero with an ε₂ under 2, or under 5 if that zero is sharp. The strongest peak of energy loss can lie far higher. Over 8 eV ε₁ often grazes zero, so the plasmon can be many eV wide, and another zero could have counted. Its energy hasn't been tested against measurement."], "caution": "The crystal's structure or ground state is in some doubt; see the notes after the results.", "values": {"unscreened_plasma_energy_of_free_electrons_eV": 4.33, "least_unscreened_plasma_energy_over_polarisations_eV": 4.01, "polarisation_of_plasmon_and_onset": "in the direction in which the crystal conducts best", "lowest_plasmon_eV": 10.9, "interband_onset_eV": null, "reflectance_percent": {"450 nm": 49, "550 nm": 53, "633 nm": 59, "650 nm": 60}, "permittivity_at_633_nm": {"ε1": -7.0, "ε2": 13}, "dip_in_reflectance": {"wavelength_nm": 420, "reflectance_percent": 46}, "interband_ε2": {"0.5 eV": 84, "0.75 eV": 49, "1 eV": 26, "1.25 eV": 17, "1.5 eV": 17, "2 eV": 12, "3 eV": 11, "5 eV": 2.9}, "plasmonic_quality_−ε1/ε2_at_633_nm": 0.54, "colour_CIELAB": {"L*": 79, "a*": 2, "b*": 6, "C*": 6}, "sunlight_absorbed_by_an_opaque_piece_percent": 36, "daylight_through_a_10_nm_film_percent": 36, "width_of_hyperbolic_range_eV": 0.0, "absorption_of_a_small_sphere_in_water_um2_per_um3": {"400 to 700 nm": 23, "700 to 1350 nm": 6.1}, "mean_interband_ε2_from_800_to_2500_nm": 34}, "structure": {"cell": {"a": 10.639, "b": 3.699, "c": 7.716, "beta": 96.06}, "sites": [["Sc", "4i", 0.3712, 0, 0.6353], ["Mg", "2a", 0, 0, 0], ["Mg", "4i", 0.2991, 0, 0.1407], ["Ag", "4i", 0.0874, 0, 0.6448]], "relaxed_in": "r²SCAN", "starting_structure": "a calculated one from the Alexandria database"}, "ground_state": {"method": "r²SCAN", "program": "dft", "energy_above_hull_meV_per_atom": 64, "magnetic_order": "none"}, "notes_on_the_results": {"notes": ["The free electrons' plasma energy is 4.33 eV (4.7 along b, 4.3 at 37° from a and 4.0 at 31° from c). The plasmon is given for light polarised in the direction in which the crystal conducts best. With the transitions between bands, the lowest plasmon lies at 10.90 eV, where that polarisation's ε₁ rises through zero and ε₂, with the free electrons' part, is 0.43.", "For light polarised in the direction in which the crystal conducts best, the ε₂ of the transitions between bands is already over 1 at 0.3 eV, the lowest energy that is looked at, so no onset is given. A clear window, in which it stays under 1 just above the plasmon, is looked for only where the plasmon lies under 5 eV.", "At 633 nm, by axis, ε is −10 + 13i at 18° from a, −9.7 + 14i along b and −0.97 + 12i at 12° from c. Depending on the polarisation, the reflectance runs from 48 to 65%, a contrast of 17 points.", "The absorption of a small sphere of it in water has no strong, clear peak between 0.5 and 5 eV, but rises to 176 μm² per μm³ by 5 eV. The sphere's plasmon needs ε₁ near −3.5 and a small ε₂.", "From 2.08 eV to 2.71 eV, ε₁ is negative for one polarisation and positive for another. But to count as hyperbolic it has to be larger in size than ε₂ in both, and no such range is 0.05 eV wide. Within that stretch it comes nearest at 2.28 eV, where ε is −6.2 + 9.2i at 25° from a and 2.2 + 13i at 19° from c.", "The remaining notes are on the crystal's structure and ground state.", "The crystal's relaxation moved far from the starting structure."]}, "run_times": {"this_property": ["r²SCAN single point with independent-particle optics (7 atoms, 400 k-points, 101 bands, k·p interpolation between the k-points): 1.7 min on 4 vCPUs (AMD EPYC)."]}}